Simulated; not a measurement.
{"formula": "Ba3Ti2S7", "space_group": "Cmmm", "property": "electric field gradients and quadrupole couplings", "method": {"name": "r²SCAN+rVV10", "program": "dft", "known_error": "In our tests on 74 crystals, 83 quadrupole couplings of various elements lay typically 10% from the measured ones, and within 25% four times in five, though small ones can be far off."}, "notes": ["The gradients are for atoms at rest. Vzz is the tensor's principal value of largest size. A coupling is the size of eQVzz/h, for the isotope's tabulated quadrupole moment Q (Stone, IAEA, INDC(NDS)-0833, 2021). A site's number counts its element's sites in the structure's order."], "caution": "Some of these results are doubtful; see the notes after them.", "values": {"sites": {"Ba1": {"Vzz_1e21_V_per_m2": 2.65, "asymmetry": 0.89, "isotope": "137Ba", "quadrupole_coupling_size_MHz": 15.1, "highest_NQR_line_MHz": 8.5}, "Ba2": {"Vzz_1e21_V_per_m2": 6.47, "asymmetry": 0.58, "isotope": "137Ba", "quadrupole_coupling_size_MHz": 36.9, "highest_NQR_line_MHz": 19.5}, "Ti": {"Vzz_1e21_V_per_m2": 2.09, "asymmetry": 0.3, "Vzz_axis": "along a (towards a neighbouring S)", "isotope": "49Ti", "quadrupole_coupling_size_MHz": 12.5, "highest_NQR_line_MHz": 2.66}, "S1": {"Vzz_1e21_V_per_m2": 5.32, "asymmetry": 0.06, "isotope": "33S", "quadrupole_coupling_size_MHz": 8.92, "highest_NQR_line_MHz": 4.46}, "S2": {"Vzz_1e21_V_per_m2": 2.13, "asymmetry": 0.69, "isotope": "33S", "quadrupole_coupling_size_MHz": 3.57, "highest_NQR_line_MHz": 1.92}, "S3": {"Vzz_1e21_V_per_m2": 5.17, "asymmetry": 0.29, "isotope": "33S", "quadrupole_coupling_size_MHz": 8.67, "highest_NQR_line_MHz": 4.39}, "S4": {"Vzz_1e21_V_per_m2": -1.67, "asymmetry": 0.9, "isotope": "33S", "quadrupole_coupling_size_MHz": 2.8, "highest_NQR_line_MHz": 1.58}}}, "structure": {"cell": {"a": 4.858, "b": 24.944, "c": 4.679}, "sites": [["Ba", "2a", 0, 0, 0], ["Ba", "4i", 0, 0.1822, 0], ["Ti", "4j", 0, 0.3991, 0.5], ["S", "2c", 0.5, 0, 0.5], ["S", "4i", 0, 0.4021, 0], ["S", "4j", 0, 0.0956, 0.5], ["S", "4j", 0, 0.3028, 0.5]], "relaxed_in": "r²SCAN+rVV10", "starting_structure": "a calculated one from the Alexandria database"}, "ground_state": {"method": "r²SCAN+rVV10", "program": "dft", "energy_above_hull_meV_per_atom": 79, "magnetic_order": "none"}, "notes_on_the_results": {"notes": ["Where the asymmetry is near 1, Vzz's sign and axis say little.", "The remaining notes are on the crystal's structure and ground state.", "Another structure of this formula, one built by analogy with a form of Ba₃Zr₂S₇, in space group I4/mmm, lies 54 meV per atom below the crystal.", "In r²SCAN+rVV10, a gap as narrow as this crystal's is often half the real one, or less."]}, "run_times": {"this_property": ["r²SCAN+rVV10 single point with electric field gradients (12 atoms, 128 k-points): 34 s on 4 vCPUs (Intel Xeon)."]}}